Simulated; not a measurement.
{"formula": "BaInAsO", "space_group": "Pmc2_1", "property": "band gap", "method": {"name": "HSE06, without phonons or spin–orbit coupling, but for the values that name the coupling", "program": "dft", "known_error": "In our tests on 150 semiconductors to which it gave 1 to 4 eV, HSE06 missed the measured gap by 0.3 eV on average, and was up to about 1 eV too narrow in ionic ones."}, "notes": ["Coordinates of k are in the reciprocal axes of the conventional cell."], "structure": {"cell": {"a": 4.425, "b": 7.638, "c": 6.574}, "sites": [["Ba", "2a", 0, 0.237, 0], ["In", "2b", 0.5, 0.3653, 0.4239], ["As", "2a", 0, 0.1992, 0.5032], ["O", "2b", 0.5, 0.3933, 0.0884]], "relaxed_in": "r²SCAN+rVV10", "starting_structure": "a calculated one from the Open Quantum Materials Database"}, "values": {"band_gap_eV": 1.08, "gap_type": "indirect", "valence_top_at": "zone-boundary point k = (0.5, 0, 0)", "conduction_bottom_at": "Γ", "least_direct_gap_eV": 1.5, "least_direct_gap_at": "Γ", "band_gap_with_spin_orbit_eV": 1.07}, "ground_state": {"method": "r²SCAN+rVV10", "program": "dft", "energy_above_hull_meV_per_atom": 83, "band_gap_eV": 0.59, "magnetic_order": "none"}, "notes_on_the_results": {"notes": ["The gap with spin–orbit coupling is HSE06's, less the 0.01 eV that the coupling takes from the gap in r²SCAN on this structure."]}, "run_times": {"this_property": ["HSE06 single point with band energies (8 atoms, 72 k-points, bands at 1 k-point): 29 s on 16 vCPUs (AMD EPYC).", "r²SCAN single point, 2 runs (8 atoms): 10 s (54 k-points) and 21 s (168 k-points) on 4 vCPUs (AMD EPYC).", "r²SCAN single point with band energies (8 atoms, 108 k-points, bands at 117 k-points): 15 s on 16 vCPUs (AMD EPYC).", "r²SCAN single point with band energies (8 atoms, 108 k-points, bands at 8 k-points): 18 s on 4 vCPUs (AMD EPYC).", "r²SCAN+SOC single point with band energies (8 atoms, 72 k-points, with a search for the band edges over many further k-points): 44 s on 16 vCPUs (AMD EPYC).", "Together these used 27 vCPU-minutes.", "Of these, the runs added for a study of the band edges with spin–orbit coupling (methods run: r²SCAN, r²SCAN+SOC) used 19 vCPU-minutes.", "A calculation may also rest on runs that weren't added for it."]}}